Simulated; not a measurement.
{"formula": "CrFe2Rh9", "space_group": "P4/mmm", "property": "magnetic moments under pressure", "method": {"name": "r²SCAN, from cells of slightly less and more volume with the shape and atoms relaxed, at 0 K", "program": "dft", "known_error": "In our tests of r²SCAN on three strongly magnetic metals, the net moment's fall with pressure was within 12% of the measured one in two of them, but three times too small in YFe₂, and in 29 crystals whose d ln m/d ln V was 1 or more, another meta-GGA found no magnetic order in half, and typically differed by a factor of two in the rest."}, "notes": ["The remaining notes are on the crystal's structure and ground state.", "r²SCAN puts the magnetic metals Cr, Fe and Co too low in energy beside many of their compounds, so one that has been made can seem unstable, most of all where that element is among its competing phases.", "r²SCAN can give a metal moments that are too large, or that the real one lacks, and can choose the wrong order."], "structure": {"cell": {"a": 3.775, "c": 11.367}, "sites": [["Cr", "1a", 0, 0, 0], ["Fe", "2g", 0, 0, 0.3355], ["Rh", "1c", 0.5, 0.5, 0], ["Rh", "2e", 0, 0.5, 0.5], ["Rh", "2h", 0.5, 0.5, 0.3325], ["Rh", "4i", 0, 0.5, 0.1657]], "relaxed_in": "r²SCAN", "starting_structure": "a calculated one from the Alexandria database"}, "values": {"log_moment_slope_with_log_volume": 1.07, "hydrostatic_bulk_modulus_GPa": 241}, "ground_state": {"method": "r²SCAN", "program": "dft", "energy_above_hull_meV_per_atom": 9, "magnetic_order": "ferrimagnetic"}, "notes_on_the_results": {"notes": ["With 2% less and more volume (steps of 0.02 in ln V), and the shape and atoms relaxed, in the same magnetic order, the pressure changes by +5.06 and −4.57 GPa, which is a bulk modulus of 241 GPa. Each 1% of volume changes a by 0.34% and c by 0.33%.", "The integral of the spin density's size, which is 1.10 μB per atom, changes by −2.12% when squeezed and by +2.14% when stretched, so d ln m/d ln V is 1.07. The net moment changes by −0.072 and +0.079 μB per formula unit."]}, "run_times": {"this_property": ["r²SCAN relaxation in a fixed cell, 5 runs (12 atoms, 486 k-points, spin-polarised): from 21 s to 34 s (both of those: 3 steps) on 16 vCPUs, summing to 2.5 min."]}}